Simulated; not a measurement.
{"formula": "V3Te4", "space_group": "C2/m", "property": "surface energy and work function", "of": {"face": "(1 1 0)", "termination": "Te, with V at 0.41 Å and Te at 0.96 Å beneath it as cut"}, "method": {"name": "r²SCAN on a slab", "program": "dft", "known_error": "In our r²SCAN tests on four faces of Fe and Ni, work functions were 0.25 to 1.0 eV too low, and Fe's mean surface energy matched measurement; other magnets' are untested."}, "notes": ["The slab was started in the crystal's magnetic order, and no other was tried at the face.", "The surface stress is rough: in our test on one face of a metal, it went from 0.8 to 1.9 N/m with the mesh and the thickness.", "The moments are sizes, for each element's outermost atoms, however deep those lie. Each is within a sphere whose radius is about 0.4 of its atom's shortest bond, so a change in that bond at the face changes the value by that alone.", "The cut breaks 13.3 V–Te (2.74 to 2.85 Å) bonds per nm², for the two new faces together.", "The slab is bare and stoichiometric. A learned potential (PET-OMat) chose its cut and starting positions, from which r²SCAN relaxed it. A reconstruction may have been missed, and no other thickness was tried.", "The values leave out spin–orbit coupling.", "The remaining notes are on the crystal's structure and ground state.", "r²SCAN can give a metal moments that are too large, or that the real one lacks, and can choose the wrong order.", "r²SCAN's large moments on V made several metals' volumes over 5% too large in our tests."], "caution": "The crystal's structure or ground state is in some doubt; see the notes after the results.", "structure": {"cell": {"a": 14.365, "b": 3.998, "c": 6.931, "beta": 120.4}, "sites": [["V", "2a", 0, 0, 0], ["V", "4i", 0.2571, 0, 0.2268], ["Te", "4i", 0.1134, 0, 0.7749], ["Te", "4i", 0.3647, 0, 0.7042]], "relaxed_in": "r²SCAN", "starting_structure": "a calculated one from the Alexandria database", "slab": {"atoms": 21, "thickness_A": 11.4, "surface_cell": {"a": 6.93, "b": 7.3, "gamma": 63.1}}}, "values": {"surface_energy_J_per_m2": 0.64, "work_function_eV": 5.0, "tensile_surface_stress_averaged_over_directions_N_per_m": 0.1, "outer_atoms_move_out_from_slab_middle_A": {"Te": 0.09}, "moment_within_spheres_of_topmost_atoms_μB": {"V": 2.1}, "their_moment_within_spheres_in_the_crystal_μB": {"V": 2.25}}, "ground_state": {"method": "r²SCAN", "program": "dft", "energy_above_hull_meV_per_atom": 0, "magnetic_order": "ferromagnetic", "kind_of_order_is_decided_in_this_method": false}, "notes_on_the_results": {"notes": ["The remaining notes are on the crystal's structure and ground state.", "The crystal's relaxation moved far from the starting structure.", "Learned potentials relaxed some other structures of this formula and put them higher, and DFT didn't calculate them, so one may still be lower.", "The magnetic order is undecided, since the lowest states are too close to rank with confidence."]}, "run_times": {"this_property": ["The learned potential PET-OMat, first guess at the structure, which DFT may not use (7 atoms): 9 s on 4 vCPUs (Intel Xeon).", "The learned potential PET-OMat, screening and relaxations of candidate slabs, 3 runs (at most 96 atoms): from 38 s (1 face) to 2.9 min (15 faces) on 16 vCPUs (AMD EPYC), summing to 4.4 min.", "r²SCAN relaxation in a fixed cell, 3 runs (spin-polarised, cell with vacuum): from 40 s (14 atoms, 50 k-points, 5 steps) to 2.1 min (28 atoms, 30 k-points, 7 steps) on 16 vCPUs (AMD EPYC), summing to 4.7 min.", "r²SCAN single point, 6 runs (spin-polarised): from 50 s (7 atoms, 1,152 k-points) to 84 s (21 atoms, 64 k-points, cell with vacuum) on 16 vCPUs (AMD EPYC), summing to 6.9 min.", "Together these used 4.3 vCPU-hours.", "These runs were for 3 cuts of its faces together."]}}